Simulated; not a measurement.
{"material": "Cu₁₀Sn₃ with Zn on 3 of 6 Sn sites", "family": "alloyed compounds of solder joints and wire bonds", "design": {"compound": "Cu10Sn3", "pad_additive": "none", "pad_percent": 30, "solder_additive": "Zn", "solder_percent": 50}, "formula": "Cu20Sn3Zn3", "started_from": "a measured structure of the plain compound (Brandon et al., Acta Crystallographica B 31, 774, 1975; Crystallography Open Database 2106488)", "space_group_of_that_start": "P6_3", "method": "r²SCAN, at 0 K, with the cell and atoms relaxed and without spin–orbit coupling", "check_against_measurements": {"summary": "For plain compounds the change of volume passed its check against diffraction, where differences between two missed by 1.6 percentage points (root mean square, 106 crystals), or 2.1 for those of Fe and Co (19). So did an additive's effect on it in alloys without Fe or Co, missing by 0.8 in 10 series. The heat was compared with calorimetry on 52 crystals, and on 11 additions, whose effects it missed by 3.7 kJ for each mole of atoms, against a bar of 2.5, and the energy above rivals is unchecked.", "properties": {"change of volume": {"bar": "missed, with an error in an additive's effect of 1.01 percentage points in alloys with Fe or Co, the only ones that missed, against a bar of 1 and 1.7 for predicting no change", "least_change_taken_as_resolved": "2.2 percentage points"}, "heat of reaction": {"bar": "missed, with an error in a change of 11 kJ for each mole of atoms, against a bar of 8 and 27 for predicting no change", "least_change_taken_as_resolved": "11.1 kJ/mol of atoms"}}}, "warnings": "The compound is in the lowest of the ordered structures that were tried, which isn't always the one that is known, and it may form only when hot or under pressure. Most measured compounds of Cu, Ni, Fe and Co give out more heat than is calculated, so a positive heat needn't mean that one doesn't form. The rivals are the elements and a list of binary compounds, calculated in the same way, with no solid solutions or ternary compounds. Phonons aren't tested.", "volume_change_on_forming_from_the_solid_elements_percent": -4.58, "heat_of_formation_kJ_per_mole_of_atoms": -1.3, "energy_above_its_rivals_kJ_per_mole_of_atoms": 2.26, "rivals_lowest_mixture_by_shares_of_the_atoms": {"Cu": 0.538, "CuSn": 0.231, "CuZn": 0.231}, "largest_move_of_an_atom_on_relaxing_angstrom": 0.76, "largest_strain_of_the_cells_shape_percent": 1.6, "passes_the_test_of_stability": false, "test_of_stability": "On relaxing, no atom moves by over 0.6 Å and the cell's shape strains by at most 12%. The crystal also lies at most 5 kJ for each mole of atoms above its rivals, or, if the compound without additives already lies above its own rivals, at most 5 kJ more than that.", "volume_cubic_angstrom_per_atom": 13.02, "density_g_per_cm3": 8.943, "structure_before_relaxing": {"cell_angstrom": [[7.1398, 0.0, 0.0], [-3.5699, 6.1833, 0.0], [0.0, 0.0, 7.66]], "symbols": ["Cu", "Cu", "Cu", "Cu", "Cu", "Cu", "Cu", "Cu", "Cu", "Cu", "Cu", "Cu", "Cu", "Cu", "Cu", "Cu", "Cu", "Cu", "Cu", "Cu", "Sn", "Zn", "Sn", "Zn", "Sn", "Zn"], "fractional_positions": [[0.0, 0.0, 0.0], [0.0, 0.0, 0.5], [0.33333, 0.66667, 0.0677], [0.66667, 0.33333, 0.5677], [0.33333, 0.66667, 0.404], [0.66667, 0.33333, 0.904], [0.33333, 0.66667, 0.7327], [0.66667, 0.33333, 0.2327], [0.0179, 0.3528, 0.5622], [0.6651, 0.0179, 0.0622], [0.6472, 0.6651, 0.5622], [0.9821, 0.6472, 0.0622], [0.3349, 0.9821, 0.5622], [0.3528, 0.3349, 0.0622], [0.035, 0.3574, 0.8946], [0.6776, 0.035, 0.3946], [0.6426, 0.6776, 0.8946], [0.965, 0.6426, 0.3946], [0.3224, 0.965, 0.8946], [0.3574, 0.3224, 0.3946], [0.02, 0.32, 0.2277], [0.7, 0.02, 0.7277], [0.68, 0.7, 0.2277], [0.98, 0.68, 0.7277], [0.3, 0.98, 0.2277], [0.32, 0.3, 0.7277]]}, "structure_after_relaxing": {"cell_angstrom": [[7.0856, 0.0, 0.0], [-3.5428, 6.1363, -0.0], [0.0, 0.0, 7.7858]], "symbols": ["Cu", "Cu", "Cu", "Cu", "Cu", "Cu", "Cu", "Cu", "Cu", "Cu", "Cu", "Cu", "Cu", "Cu", "Cu", "Cu", "Cu", "Cu", "Cu", "Cu", "Sn", "Zn", "Sn", "Zn", "Sn", "Zn"], "fractional_positions": [[-0.0, 0.0, -0.0982], [0.0, -0.0, 0.56106], [0.33333, 0.66667, 0.05148], [0.66667, 0.33333, 0.56833], [0.33333, 0.66667, 0.4112], [0.66667, 0.33333, 0.8945], [0.33333, 0.66667, 0.73133], [0.66667, 0.33333, 0.23143], [0.0266, 0.35814, 0.57162], [0.6824, 0.02856, 0.05295], [0.64186, 0.66846, 0.57162], [0.97144, 0.65384, 0.05295], [0.33154, 0.9734, 0.57162], [0.34616, 0.3176, 0.05295], [0.0266, 0.35814, 0.89109], [0.68243, 0.02856, 0.40983], [0.64186, 0.66846, 0.89109], [0.97144, 0.65387, 0.40983], [0.33154, 0.9734, 0.89109], [0.34613, 0.31757, 0.40983], [0.02543, 0.3171, 0.23135], [0.69527, 0.02657, 0.73139], [0.6829, 0.70833, 0.23135], [0.97343, 0.6687, 0.73139], [0.29167, 0.97457, 0.23135], [0.3313, 0.30473, 0.73139]]}, "additives_sites": "One ordered arrangement, the lowest that the learned potential PET-MAD found on relaxing candidates. It also gave the starting volume.", "unused_percentage": "Where the design's additive is \"none\", nothing is added, and the percentage beside it has no effect.", "run_times": ["search of arrangements with the learned potential PET-MAD (26 atoms): 56 s on 16 vCPUs (AMD EPYC).", "r²SCAN relaxation of the cell, 2 runs (26 atoms): 596 to 751 s each on 16 vCPUs (AMD EPYC).", "r²SCAN bands in the DFT code (26 atoms): 126 s on 16 vCPUs (AMD EPYC)."]}